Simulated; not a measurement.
{"formula": "PtGaF6", "space_group": "P-1", "property": "magnetic ground state among collinear orders", "method": {"name": "r²SCAN", "program": "dft", "known_error": "On insulators without a U in our tests, it told rightly whether a magnet has a net moment or is an antiferromagnet in 124 of 135, missed measured ordered moments by 0.4 μB on average, and gave an order to 9 of 22 that really have none. Its competing phases and elements may have used any of our builds. Put on one zero, their energies agreed within 0.13 meV per atom in nine of ten, but about one magnetic run in fifty ended in another state."}, "notes": ["The moments are spins alone, and a site's is that within a sphere whose radius is about 0.4 of its atom's shortest bond.", "A label such as F3 counts that element's sites, in the structure's order.", "The values with spin–orbit coupling rest on a further run, with no atom moved and the spins started along c. All the others leave it out.", "With spin–orbit coupling a gap in r²SCAN is usually too narrow, so it needn't be nearer the real one than the gap without.", "The magnetic orders were compared without spin–orbit coupling, which is strong on Pt, and can change which is lowest."], "caution": "Some of these results are doubtful; see the notes after them.", "structure": {"cell": {"a": 4.914, "b": 4.977, "c": 5.329, "alpha": 63.29, "beta": 89.6, "gamma": 61.48}, "sites": [["Pt", "1a", 0, 0, 0], ["Ga", "1f", 0.5, 0, 0.5], ["F", "2i", 0.1113, 0.1487, 0.2511], ["F", "2i", 0.2488, 0.1578, 0.7414], ["F", "2i", 0.4323, 0.4422, 0.2762]], "relaxed_in": "r²SCAN", "starting_structure": "a calculated one from the Alexandria database"}, "values": {"magnetic_order": "antiferromagnetic", "kind_of_order_is_decided_in_this_method": true, "net_moment_μB_per_formula_unit": 0.0, "site_moments_μB": {"Pt": [0.56, -0.56], "F3": [0.09, -0.09]}, "with_spin_orbit": {"sizes_of_spin_moments_μB": {"Pt": 0.55}}, "without_it_on_the_same_k_points": {"sizes_of_spin_moments_μB": {"Pt": 0.56}}, "list_of_orders": [{"order": "the ground state's order (spins opposed in all of the Pt–Pt pairs at 4.91 Å, all at 4.98 Å and none at 5.33 Å)", "energy_meV_per_magnetic_atom": -0.7}, {"order": "spins opposed in all of the Pt–Pt pairs at 4.91 Å, none at 4.98 Å and all at 5.33 Å", "energy_meV_per_magnetic_atom": -0.6}, {"order": "spins opposed in none of the Pt–Pt pairs at 4.91 Å, none at 4.98 Å and all at 5.33 Å", "energy_meV_per_magnetic_atom": -0.4}, {"order": "spins opposed in none of the Pt–Pt pairs at 4.91 Å, all at 4.98 Å and none at 5.33 Å", "energy_meV_per_magnetic_atom": -0.3}, {"order": "parallel spins", "energy_meV_per_magnetic_atom": 0}]}, "ground_state": {"method": "r²SCAN", "program": "dft", "energy_above_hull_meV_per_atom": 54}, "notes_on_the_results": {"notes": ["By their coarse meshes of k-points, the list's energies can be several meV off.", "The lowest orders that were compared lie within 1 meV per magnetic atom of each other, so in this method the crystal would order only below about 10 K, if at all, unless other pairs of spins couple more strongly.", "Spins are opposed in all of the Pt–Pt pairs at 4.91 Å and in all at 4.98 Å. The spins form alternating (110) layers, 4.1 Å apart.", "This is the lowest state found from nine collinear starts. The list's distances and energies, per Pt, are from rougher runs with fewer k-points, on the structure relaxed from parallel spins. With the full k-points, and relaxed only where that promised a gain, this state lies 0.7 meV per Pt below parallel spins. Relaxing this order promised next to no gain, so its structure is the one to which the parallel start relaxed. The list leaves out further states, from +0.1 up.", "Without a U, the gap in r²SCAN of a compound with moments on an open d shell can be several times too narrow."]}}